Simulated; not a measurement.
{"formula": "Sr2La2MgRuO8", "space_group": "P4/mmm", "property": "relaxed structure and formation energy", "method": {"name": "r²SCAN", "program": "dft", "known_error": "On oxides and halides in our tests, it missed measured formation enthalpies by 0.07 eV per atom and volumes by 1% on average. Its competing phases and elements may have used any of our builds. Put on one zero, their energies agreed within 0.13 meV per atom in nine of ten, but about one magnetic run in fifty ended in another state."}, "notes": ["A learned potential took the relaxation's first steps, and DFT finished it. No distortion of lower symmetry was looked for, except any that an order of spins or orbitals brings, so the crystal may be unstable against one.", "The hull is built from a list of measured and predicted phases of these elements, in the same method. Most of those were relaxed by a learned potential and then loosely by DFT, which in a few left the potential's cell as it was.", "In our tests the cohesive energies of 22 transition metals missed by 0.4 eV per atom on average, and a compound carries its elements' errors in proportion.", "The states at the Fermi level are averaged over about 0.1 eV.", "A label such as O1 counts that element's sites, in the structure's order.", "Our list of phases has no other structure of this formula, so none was compared.", "The relaxed crystal is itself among the listed phases, one from the Materials Project.", "Without a U, r²SCAN can turn an insulating oxide or halide with moments into a metal.", "The calculation leaves out spin–orbit coupling, which is strong on Ru, and can change or remove the moments, and with them the order and any gap.", "r²SCAN can give a metal moments that are too large, or that the real one lacks, and can choose the wrong order."], "caution": "Some of these results are doubtful; see the notes after them.", "structure": {"cell": {"a": 3.87, "c": 12.663}, "sites": [["Sr", "2g", 0, 0, 0.3553], ["La", "2h", 0.5, 0.5, 0.137], ["Mg", "1a", 0, 0, 0], ["Ru", "1d", 0.5, 0.5, 0.5], ["O", "2e", 0, 0.5, 0.5], ["O", "2f", 0, 0.5, 0], ["O", "2g", 0, 0, 0.1704], ["O", "2h", 0.5, 0.5, 0.3353]], "relaxed_in": "r²SCAN", "before_relaxation": {"source": "a calculated one from the Alexandria database", "space_group": "P4/mmm", "cell": {"a": 3.901, "c": 12.746}, "sites": [["Sr", "2g", 0, 0, 0.3538], ["La", "2h", 0.5, 0.5, 0.1367], ["Mg", "1a", 0, 0, 0], ["Ru", "1d", 0.5, 0.5, 0.5], ["O", "2e", 0, 0.5, 0.5], ["O", "2f", 0, 0.5, 0], ["O", "2g", 0, 0, 0.1701], ["O", "2h", 0.5, 0.5, 0.3327]]}}, "values": {"formation_energy_eV_per_atom": -2.869, "energy_above_hull_meV_per_atom": 57, "cohesive_energy_eV_per_atom": 5.88, "band_gap_eV": 0.0, "states_at_fermi_level_per_eV_per_atom": 0.11, "unenhanced_sommerfeld_coefficient_mJ_per_K2_per_mol_of_atoms": 0.26, "density_g_per_cm3": 6.18, "volume_Å3_per_atom": 13.55, "magnetic_order": "ferrimagnetic", "kind_of_order_is_decided_in_this_method": false, "net_moment_μB_per_formula_unit": 0.16, "dimensions_of_bonding": 3, "is_polar": false, "nearest_neighbours_Å": {"Mg–O": 1.94, "Ru–O": 1.94, "Sr–O": 2.34, "La–O": 2.51}, "neighbours": {"Sr": "9 O (1 at 2.34, 4 at 2.66 and 4 at 2.75 Å)", "La": "9 O (1 at 2.51, 4 at 2.60 and 4 at 2.77 Å)", "Mg": "6 O (4 at 1.94 and 2 at 2.16 Å) [MgO₆ octahedron, uneven bonds]", "Ru": "6 O (4 at 1.94 and 2 at 2.09 Å) [RuO₆ octahedron]", "O1": "2 Ru at 1.94 Å (180° apart) and 4 Sr at 2.66 Å", "O2": "2 Mg at 1.94 Å (180° apart) and 4 La at 2.60 Å", "O3": "1 Mg at 2.16 Å, 1 Sr at 2.34 Å and 4 La at 2.77 Å", "O4": "1 Ru at 2.09 Å, 1 La at 2.51 Å and 4 Sr at 2.75 Å"}, "shortest_distances_of_other_pairs_Å": {"La–Mg": 3.24, "Sr–Ru": 3.29, "La–La": 3.47, "Sr–Sr": 3.66, "Mg–Mg": 3.87, "Ru–Ru": 3.87, "Sr–La": 3.89}, "lowest_mixture_of_other_formulas": [{"formula": "Sr6MgRu2O12", "space_group": "C2/m", "share_of_atoms": 0.45, "formation_energy_eV_per_atom": -2.546, "structure_is_by_analogy": true}, {"formula": "La2O3", "space_group": "P-3m1", "share_of_atoms": 0.321, "formation_energy_eV_per_atom": -3.683, "structure_is_from": "the Materials Project"}, {"formula": "SrLaMgRuO6", "space_group": "Pc", "share_of_atoms": 0.143, "formation_energy_eV_per_atom": -2.689, "structure_is_from": "the Materials Project"}, {"formula": "MgO", "space_group": "Fm-3m", "share_of_atoms": 0.071, "formation_energy_eV_per_atom": -2.973, "structure_is_from": "the Materials Project"}, {"formula": "Ru", "share_of_atoms": 0.014}], "energy_above_that_mixture_meV_per_atom": 57}, "notes_on_the_results": {"notes": ["Through its 9 O, Sr shares faces with 5 Sr and 4 Ru, edges with 4 La, and corners with 8 Sr and 1 Mg. Through its 9 O, La shares faces with 5 La and 4 Mg, edges with 4 Sr, and corners with 8 La and 1 Ru. Through its 6 O, Mg shares faces with 8 La, and corners with 2 Sr and 4 Mg (Mg–O–Mg 180°). Through its 6 O, Ru shares faces with 8 Sr, and corners with 2 La and 4 Ru (Ru–O–Ru 180°).", "The formation energy is relative to fcc Sr (ferromagnetic in r²SCAN, unlike the real metal; the moments lower that metal by about 8 meV per Sr atom), double hcp La, hcp Mg, hcp Ru and O₂ molecules.", "The magnetic order is undecided, since the lowest states are too close to rank with confidence.", "In its magnetic order, a distortion strains the crystal by up to 0.2% and shifts atoms by up to 0.02 Å, which is averaged out in the structure that is given. Before that averaging, half of Ru has 6 O (1 at 1.92, 3 at 1.94 and 2 at 2.07 Å) and half has 6 O at 1.92 to 2.10 Å."]}, "run_times": {"relaxation_and_ground_state": ["The learned potential PET-MAD, first guess at the structure, which DFT may not use (14 atoms): 16 s on 4 vCPUs (AMD EPYC).", "r²SCAN single point, 4 runs (14 atoms): from 9 s (50 k-points, spin-polarised) to 31 s (144 k-points, spin-polarised, light settings) on 4 vCPUs, summing to 80 s.", "r²SCAN single point, 11 runs (spin-polarised): from 8 s (28 atoms, 72 k-points, light settings) to 1.7 min (56 atoms, 128 k-points) on 16 vCPUs (Intel Xeon), summing to 5.4 min.", "r²SCAN relaxation, 5 runs (spin-polarised): from 10 s (14 atoms, 196 k-points, 7 steps) to 9.6 min (56 atoms, 128 k-points, 11 steps) on 16 vCPUs, summing to 12 min.", "r²SCAN single point with band energies (56 atoms, 128 k-points, bands at 84 k-points, spin-polarised): 4.6 min on 16 vCPUs (Intel Xeon).", "Together these used 5.9 vCPU-hours."]}}